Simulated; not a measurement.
{"material": "amorphous Y₀.₈Zr₀.₂O₁.₆ on GaN", "family": "amorphous insulators on GaN and silicon carbide", "design": {"channel": "GaN", "host": "Y", "guest": "Zr", "share": 0.2, "nitrogen": 0}, "what": "one periodic stack of amorphous Y₀.₈Zr₀.₂O₁.₆ and GaN(0001), with two interfaces", "formula": "Ga120Y32Zr8H18N120O73", "method": "Quenched from the melt with the learned potential PET-MAD, and partly relaxed in r²SCAN with the channel's inner planes held. The barriers use this stack's line-up, HSE06 edges for the channel, and dielectric-dependent PBE0 edges for the vibrating glass. The channel is two mirrored halves, whose backs are capped with hydrogen and face each other across a gap.", "check_against_measurements": {"summary": "Barriers for holes were compared with 18 photoemission values from three groups, mostly of simple oxides on GaN. A change of insulator within one group's values was 0.63 eV off, against 1.03 eV for predicting no change, but among the metal oxides alone it was hardly better than predicting no change. Barriers for electrons failed the same check (1.6 eV off, no better than no change), and oxynitrides, the interface's own dipole and the other properties are unchecked.", "properties": {"barrier for holes": {"bar": "missed, with an error in a change of 0.63 eV, where 0.5 was allowed and predicting no change gives 1.03", "least_change_taken_as_resolved": "0.65 eV"}}, "failed": {"barrier for electrons": "an error in a change of 1.63 eV, against a bar of 0.50 and 1.60 for predicting no change"}}, "known_limit": "Against 12 measured cases on GaN and SiC, ten of this method's conduction edges were within about 0.8 eV, as often high as low. MgO's was about 3 eV too low, and that of an oxide of Al and Ti 1.5 eV too high. So a change in the barrier for electrons between insulators was no better than predicting none.", "caveats": ["By our own rule, a cell is partly crystallised if its cations' strongest Bragg peak is over half a perfect crystal's. Glassy ones have 0.15 to 0.4 of it, and some lie between.", "The hybrid's gaps of these glasses can miss those of real films by about 2 eV either way. Silica's is 9.9 eV against a measured 8.9 (Afanas'ev and Stesmans, 2000), and MgO's barriers on GaN are 2.3 eV for holes and 0.1 for electrons, against a measured 1.2 and 2.8 (Supardan and colleagues, 2019)."], "quench_ps": 13.8, "partly_crystallised": false, "strongest_bragg_peak_of_the_cations": 0.463, "barriers_ev": {"electrons": 0.989, "holes": 1.463}, "r2scan_gap_at_one_k_point_ev": 2.412, "largest_force_left_ev_angstrom": 0.045, "structure_from_learned_potential": {"lattice_angstrom": [[9.567, 5.524, 0.0], [-9.567, 5.524, 0.0], [0.0, 0.0, 45.576]], "sites_fractional": [["Ga", 0.9964, 0.5042, 0.6157], ["Ga", 0.1575, 0.8292, 0.6139], ["Ga", 0.9922, 0.9955, 0.6171], ["Ga", 0.1649, 0.3365, 0.6135], ["Ga", 0.3306, 0.6696, 0.6153], ["Ga", 0.3224, 0.163, 0.6171], ["Ga", 0.4942, 0.5064, 0.6169], ["Ga", 0.6616, 0.8395, 0.6142], ["Ga", 0.4895, 0.9998, 0.6136], ["Ga", 0.6677, 0.3336, 0.6185], ["Ga", 0.8228, 0.6666, 0.6159], ["Ga", 0.8321, 0.1672, 0.6154], ["N", 0.163, 0.6652, 0.6009], ["N", 0.323, 0.0005, 0.6009], ["N", 0.1606, 0.1653, 0.6019], ["N", 0.3315, 0.503, 0.6007], ["N", 0.4936, 0.8355, 0.6005], ["N", 0.4962, 0.334, 0.6055], ["N", 0.6587, 0.669, 0.6015], ["N", 0.8315, 0.0027, 0.6011], ["N", 0.6633, 0.1674, 0.6023], ["N", 0.8268, 0.5002, 0.6021], ["N", 0.991, 0.8303, 0.6012], ["N", 0.9961, 0.3361, 0.6018], ["Ga", 0.1664, 0.6662, 0.5584], ["Ga", 0.3317, 0.0002, 0.5583], ["Ga", 0.1658, 0.1657, 0.559], ["Ga", 0.3339, 0.5008, 0.5583], ["Ga", 0.4991, 0.8332, 0.5582], ["Ga", 0.4998, 0.3334, 0.5601], ["Ga", 0.6657, 0.6668, 0.5588], ["Ga", 0.8338, 0.0006, 0.5586], ["Ga", 0.6667, 0.1673, 0.559], ["Ga", 0.8323, 0.4999, 0.5591], ["Ga", 0.9985, 0.8331, 0.5587], ["Ga", 0.9993, 0.3338, 0.5587], ["N", 0.0, 0.5, 0.5446], ["N", 0.1667, 0.8333, 0.5446], ["N", 0.0, 0.0, 0.5446], ["N", 0.1667, 0.3333, 0.5446], ["N", 0.3333, 0.6667, 0.5446], ["N", 0.3333, 0.1667, 0.5446], ["N", 0.5, 0.5, 0.5446], ["N", 0.6667, 0.8333, 0.5446], ["N", 0.5, 0.0, 0.5446], ["N", 0.6667, 0.3333, 0.5446], ["N", 0.8333, 0.6667, 0.5446], ["N", 0.8333, 0.1667, 0.5446], ["Ga", 0.0, 0.5, 0.5016], ["Ga", 0.1667, 0.8333, 0.5016], ["Ga", 0.0, 0.0, 0.5016], ["Ga", 0.1667, 0.3333, 0.5016], ["Ga", 0.3333, 0.6667, 0.5016], ["Ga", 0.3333, 0.1667, 0.5016], ["Ga", 0.5, 0.5, 0.5016], ["Ga", 0.6667, 0.8333, 0.5016], ["Ga", 0.5, 0.0, 0.5016], ["Ga", 0.6667, 0.3333, 0.5016], ["Ga", 0.8333, 0.6667, 0.5016], ["Ga", 0.8333, 0.1667, 0.5016], ["N", 0.1667, 0.6667, 0.4876], ["N", 0.3333, 1.0, 0.4876], ["N", 0.1667, 0.1667, 0.4876], ["N", 0.3333, 0.5, 0.4876], ["N", 0.5, 0.8333, 0.4876], ["N", 0.5, 0.3333, 0.4876], ["N", 0.6667, 0.6667, 0.4876], ["N", 0.8333, 1.0, 0.4876], ["N", 0.6667, 0.1667, 0.4876], ["N", 0.8333, 0.5, 0.4876], ["N", 0.0, 0.8333, 0.4876], ["N", 1.0, 0.3333, 0.4876], ["Ga", 0.1667, 0.6667, 0.4447], ["Ga", 0.3333, 1.0, 0.4447], ["Ga", 0.1667, 0.1667, 0.4447], ["Ga", 0.3333, 0.5, 0.4447], ["Ga", 0.5, 0.8333, 0.4447], ["Ga", 0.5, 0.3333, 0.4447], ["Ga", 0.6667, 0.6667, 0.4447], ["Ga", 0.8333, 1.0, 0.4447], ["Ga", 0.6667, 0.1667, 0.4447], ["Ga", 0.8333, 0.5, 0.4447], ["Ga", 0.0, 0.8333, 0.4447], ["Ga", 1.0, 0.3333, 0.4447], ["N", 0.0, 0.5, 0.4306], ["N", 0.1667, 0.8333, 0.4306], ["N", 0.0, 0.0, 0.4306], ["N", 0.1667, 0.3333, 0.4306], ["N", 0.3333, 0.6667, 0.4306], ["N", 0.3333, 0.1667, 0.4306], ["N", 0.5, 0.5, 0.4306], ["N", 0.6667, 0.8333, 0.4306], ["N", 0.5, 0.0, 0.4306], ["N", 0.6667, 0.3333, 0.4306], ["N", 0.8333, 0.6667, 0.4306], ["N", 0.8333, 0.1667, 0.4306], ["Ga", 0.0, 0.5, 0.3877], ["Ga", 0.1667, 0.8333, 0.3877], ["Ga", 0.0, 0.0, 0.3877], ["Ga", 0.1667, 0.3333, 0.3877], ["Ga", 0.3333, 0.6667, 0.3877], ["Ga", 0.3333, 0.1667, 0.3877], ["Ga", 0.5, 0.5, 0.3877], ["Ga", 0.6667, 0.8333, 0.3877], ["Ga", 0.5, 0.0, 0.3877], ["Ga", 0.6667, 0.3333, 0.3877], ["Ga", 0.8333, 0.6667, 0.3877], ["Ga", 0.8333, 0.1667, 0.3877], ["N", 0.1667, 0.6667, 0.3736], ["N", 0.3333, 1.0, 0.3736], ["N", 0.1667, 0.1667, 0.3736], ["N", 0.3333, 0.5, 0.3736], ["N", 0.5, 0.8333, 0.3736], ["N", 0.5, 0.3333, 0.3736], ["N", 0.6667, 0.6667, 0.3736], ["N", 0.8333, 1.0, 0.3736], ["N", 0.6667, 0.1667, 0.3736], ["N", 0.8333, 0.5, 0.3736], ["N", 0.0, 0.8333, 0.3736], ["N", 1.0, 0.3333, 0.3736], ["H", 0.3333, 1.0, 0.3513], ["H", 0.1667, 0.1667, 0.3513], ["H", 0.3333, 0.5, 0.3513], ["H", 0.5, 0.8333, 0.3513], ["H", 0.6667, 0.6667, 0.3513], ["H", 0.6667, 0.1667, 0.3513], ["H", 0.8333, 0.5, 0.3513], ["H", 0.0, 0.8333, 0.3513], ["H", 1.0, 0.3333, 0.3513], ["Ga", 0.9992, 0.4961, 0.9983], ["Ga", 0.1691, 0.8315, 0.9983], ["Ga", 0.0104, 0.0039, 0.9976], ["Ga", 0.1719, 0.3323, 0.9996], ["Ga", 0.3315, 0.6634, 1.0], ["Ga", 0.3409, 0.1639, 0.9993], ["Ga", 0.4991, 0.5012, 0.0008], ["Ga", 0.6773, 0.8372, 0.9996], ["Ga", 0.5088, 0.9953, 0.999], ["Ga", 0.6691, 0.3327, 0.9999], ["Ga", 0.8326, 0.665, 0.9987], ["Ga", 0.8371, 0.166, 0.0088], ["N", 0.164, 0.6633, 0.0135], ["N", 0.3393, 0.9959, 0.0132], ["N", 0.1742, 0.1666, 0.0138], ["N", 0.3326, 0.4985, 0.015], ["N", 0.5051, 0.829, 0.0138], ["N", 0.5029, 0.3338, 0.0138], ["N", 0.6694, 0.6675, 0.0142], ["N", 0.8425, 0.0016, 0.0145], ["N", 0.6691, 0.1657, 0.0148], ["N", 0.8356, 0.4993, 0.0137], ["N", 0.0021, 0.8335, 0.0126], ["N", 0.0043, 0.3338, 0.0143], ["Ga", 0.1664, 0.6666, 0.0564], ["Ga", 0.3336, 0.9991, 0.0563], ["Ga", 0.1677, 0.1665, 0.0564], ["Ga", 0.3335, 0.5001, 0.0571], ["Ga", 0.5005, 0.8324, 0.0565], ["Ga", 0.4999, 0.3333, 0.0567], ["Ga", 0.6673, 0.6666, 0.0567], ["Ga", 0.8345, 0.9977, 0.0578], ["Ga", 0.6647, 0.1665, 0.0579], ["Ga", 0.834, 0.5005, 0.0564], ["Ga", 0.0004, 0.8332, 0.0559], ["Ga", 0.003, 0.3363, 0.0577], ["N", 0.0, 0.5, 0.071], ["N", 0.1667, 0.8333, 0.071], ["N", 0.0, 0.0, 0.071], ["N", 0.1667, 0.3333, 0.071], ["N", 0.3333, 0.6667, 0.071], ["N", 0.3333, 0.1667, 0.071], ["N", 0.5, 0.5, 0.071], ["N", 0.6667, 0.8333, 0.071], ["N", 0.5, 0.0, 0.071], ["N", 0.6667, 0.3333, 0.071], ["N", 0.8333, 0.6667, 0.071], ["N", 0.8333, 0.1667, 0.071], ["Ga", 0.0, 0.5, 0.114], ["Ga", 0.1667, 0.8333, 0.114], ["Ga", 0.0, 0.0, 0.114], ["Ga", 0.1667, 0.3333, 0.114], ["Ga", 0.3333, 0.6667, 0.114], ["Ga", 0.3333, 0.1667, 0.114], ["Ga", 0.5, 0.5, 0.114], ["Ga", 0.6667, 0.8333, 0.114], ["Ga", 0.5, 0.0, 0.114], ["Ga", 0.6667, 0.3333, 0.114], ["Ga", 0.8333, 0.6667, 0.114], ["Ga", 0.8333, 0.1667, 0.114], ["N", 0.1667, 0.6667, 0.128], ["N", 0.3333, 1.0, 0.128], ["N", 0.1667, 0.1667, 0.128], ["N", 0.3333, 0.5, 0.128], ["N", 0.5, 0.8333, 0.128], ["N", 0.5, 0.3333, 0.128], ["N", 0.6667, 0.6667, 0.128], ["N", 0.8333, 1.0, 0.128], ["N", 0.6667, 0.1667, 0.128], ["N", 0.8333, 0.5, 0.128], ["N", 0.0, 0.8333, 0.128], ["N", 1.0, 0.3333, 0.128], ["Ga", 0.1667, 0.6667, 0.171], ["Ga", 0.3333, 1.0, 0.171], ["Ga", 0.1667, 0.1667, 0.171], ["Ga", 0.3333, 0.5, 0.171], ["Ga", 0.5, 0.8333, 0.171], ["Ga", 0.5, 0.3333, 0.171], ["Ga", 0.6667, 0.6667, 0.171], ["Ga", 0.8333, 1.0, 0.171], ["Ga", 0.6667, 0.1667, 0.171], ["Ga", 0.8333, 0.5, 0.171], ["Ga", 0.0, 0.8333, 0.171], ["Ga", 1.0, 0.3333, 0.171], ["N", 0.0, 0.5, 0.185], ["N", 0.1667, 0.8333, 0.185], ["N", 0.0, 0.0, 0.185], ["N", 0.1667, 0.3333, 0.185], ["N", 0.3333, 0.6667, 0.185], ["N", 0.3333, 0.1667, 0.185], ["N", 0.5, 0.5, 0.185], ["N", 0.6667, 0.8333, 0.185], ["N", 0.5, 0.0, 0.185], ["N", 0.6667, 0.3333, 0.185], ["N", 0.8333, 0.6667, 0.185], ["N", 0.8333, 0.1667, 0.185], ["Ga", 0.0, 0.5, 0.2279], ["Ga", 0.1667, 0.8333, 0.2279], ["Ga", 0.0, 0.0, 0.2279], ["Ga", 0.1667, 0.3333, 0.2279], ["Ga", 0.3333, 0.6667, 0.2279], ["Ga", 0.3333, 0.1667, 0.2279], ["Ga", 0.5, 0.5, 0.2279], ["Ga", 0.6667, 0.8333, 0.2279], ["Ga", 0.5, 0.0, 0.2279], ["Ga", 0.6667, 0.3333, 0.2279], ["Ga", 0.8333, 0.6667, 0.2279], ["Ga", 0.8333, 0.1667, 0.2279], ["N", 0.1667, 0.6667, 0.242], ["N", 0.3333, 1.0, 0.242], ["N", 0.1667, 0.1667, 0.242], ["N", 0.3333, 0.5, 0.242], ["N", 0.5, 0.8333, 0.242], ["N", 0.5, 0.3333, 0.242], ["N", 0.6667, 0.6667, 0.242], ["N", 0.8333, 1.0, 0.242], ["N", 0.6667, 0.1667, 0.242], ["N", 0.8333, 0.5, 0.242], ["N", 0.0, 0.8333, 0.242], ["N", 1.0, 0.3333, 0.242], ["H", 0.3333, 1.0, 0.2644], ["H", 0.1667, 0.1667, 0.2644], ["H", 0.3333, 0.5, 0.2644], ["H", 0.5, 0.8333, 0.2644], ["H", 0.6667, 0.6667, 0.2644], ["H", 0.6667, 0.1667, 0.2644], ["H", 0.8333, 0.5, 0.2644], ["H", 0.0, 0.8333, 0.2644], ["H", 1.0, 0.3333, 0.2644], ["O", 0.8321, 0.1763, 0.6571], ["Zr", 0.6998, 0.0378, 0.8621], ["O", 0.8301, 0.7718, 0.8272], ["O", 0.785, 0.9915, 0.8236], ["O", 0.9746, 0.3284, 0.903], ["O", 0.5334, 0.846, 0.8469], ["Y", 0.8077, 0.2695, 0.8054], ["O", 0.7942, 0.6605, 0.656], ["O", 0.7264, 0.1908, 0.7135], ["O", 0.4525, 0.7499, 0.7832], ["O", 0.9329, 0.7702, 0.9022], ["O", 0.3248, 0.6552, 0.9601], ["Y", 0.6294, 0.4658, 0.9339], ["O", 0.3319, 0.6577, 0.6554], ["O", 0.2442, 0.459, 0.7593], ["Y", 0.7646, 0.5392, 0.7476], ["Y", 0.117, 0.2272, 0.7635], ["O", 0.0492, 0.3565, 0.7015], ["Y", 0.9471, 0.4619, 0.8671], ["Y", 0.5461, 0.1657, 0.7475], ["O", 0.4624, 0.9972, 0.6534], ["O", 0.6413, 0.0707, 0.7736], ["O", 0.4006, 0.2389, 0.8363], ["Y", 0.372, 0.9846, 0.9366], ["O", 0.6017, 0.1214, 0.8341], ["Y", 0.66, 0.719, 0.684], ["O", 0.5566, 0.3744, 0.725], ["Zr", 0.0717, 0.489, 0.7393], ["Y", 0.2888, 0.9626, 0.6816], ["O", 0.7961, 0.4521, 0.9047], ["O", 0.6387, 0.1282, 0.8961], ["O", 0.7121, 0.4171, 0.845], ["O", 0.872, 0.236, 0.8497], ["Y", 0.9942, 0.6552, 0.9337], ["O", 0.4373, 0.975, 0.717], ["Y", 0.6271, 0.7521, 0.81], ["O", 0.822, 0.6524, 0.9584], ["O", 0.7135, 0.859, 0.9595], ["Y", 0.5668, 0.4097, 0.8096], ["O", 0.4603, 0.605, 0.7141], ["O", 0.9504, 0.2837, 0.7644], ["O", 0.1029, 0.8786, 0.7112], ["Y", 0.4922, 0.3401, 0.6781], ["O", 0.5626, 0.5676, 0.8378], ["Y", 0.877, 0.905, 0.9256], ["O", 0.2286, 0.6259, 0.7123], ["Y", 0.0366, 0.2066, 0.8734], ["O", 0.9888, 0.0766, 0.7265], ["Zr", 0.9408, 0.9632, 0.8091], ["Zr", 0.8648, 0.3401, 0.6827], ["Y", 0.5467, 0.2312, 0.8704], ["O", 0.119, 0.6238, 0.8985], ["O", 0.1818, 0.3493, 0.6537], ["O", 0.142, 0.8073, 0.6539], ["Y", 0.424, 0.7757, 0.7354], ["O", 0.6716, 0.3218, 0.96], ["O", 0.9743, 0.5065, 0.6564], ["Y", 0.7904, 0.2705, 0.9295], ["O", 0.3492, 0.2932, 0.7768], ["O", 0.4657, 0.3252, 0.9013], ["Y", 0.0927, 0.1681, 0.6829], ["O", 0.2214, 0.3468, 0.8991], ["O", 0.2573, 0.7682, 0.8235], ["O", 0.8295, 0.0167, 0.8903], ["O", 0.9896, 0.9916, 0.6568], ["O", 0.0957, 0.1753, 0.8144], ["Y", 0.0398, 0.7046, 0.8081], ["Y", 0.5204, 0.7037, 0.9393], ["O", 0.311, 0.1558, 0.66], ["Zr", 0.9718, 0.8808, 0.7409], ["O", 0.9875, 0.4721, 0.9576], ["O", 0.6293, 0.6318, 0.9032], ["O", 0.6739, 0.3269, 0.6606], ["O", 0.5398, 0.995, 0.9594], ["O", 0.6563, 0.8619, 0.6539], ["Y", 0.3133, 0.7336, 0.8702], ["O", 0.3836, 0.0557, 0.7832], ["Y", 0.2219, 0.2023, 0.9325], ["O", 0.9278, 0.7226, 0.7697], ["Y", 0.1724, 0.4854, 0.9282], ["O", 0.0313, 0.0273, 0.9577], ["O", 0.118, 0.9426, 0.8272], ["Y", 0.6262, 0.0128, 0.6794], ["O", 0.5923, 0.5626, 0.7724], ["Zr", 0.425, 0.4481, 0.7442], ["O", 0.295, 0.3229, 0.7095], ["O", 0.3539, 0.1503, 0.9589], ["Y", 0.4663, 0.9383, 0.8073], ["Y", 0.7871, 0.0599, 0.7437], ["O", 0.9962, 0.4809, 0.8163], ["O", 0.9089, 0.5012, 0.7173], ["Y", 0.1156, 0.8911, 0.8744], ["Y", 0.4161, 0.4897, 0.877], ["O", 0.6403, 0.8847, 0.7153], ["O", 0.1679, 0.3301, 0.9598], ["O", 0.692, 0.3557, 0.778], ["O", 0.2647, 0.5267, 0.8484], ["Zr", 0.2806, 0.5099, 0.6832], ["O", 0.0953, 0.0587, 0.8957], ["O", 0.1023, 0.0189, 0.773], ["O", 0.4968, 0.5154, 0.9606], ["O", 0.1747, 0.8288, 0.9574], ["Y", 0.7713, 0.6301, 0.8667], ["Y", 0.9655, 0.6852, 0.6821], ["O", 0.8137, 0.7158, 0.7159], ["O", 0.8218, 0.9083, 0.7715], ["O", 0.3825, 0.64, 0.9024], ["O", 0.984, 0.6729, 0.854], ["Zr", 0.267, 0.1158, 0.8054], ["Y", 0.2302, 0.5648, 0.8042], ["O", 0.3238, 0.9398, 0.8887], ["O", 0.4873, 0.5159, 0.6593], ["O", 0.1343, 0.6365, 0.7687]]}, "structure_after_r2scan": {"lattice_angstrom": [[9.567, 5.524, 0.0], [-9.567, 5.524, 0.0], [0.0, 0.0, 45.576]], "sites_fractional": [["Ga", 0.9968, 0.5038, 0.6159], ["Ga", 0.1586, 0.829, 0.6141], ["Ga", 0.9935, 0.9954, 0.6167], ["Ga", 0.166, 0.3362, 0.6139], ["Ga", 0.3309, 0.6684, 0.6151], ["Ga", 0.3236, 0.163, 0.6172], ["Ga", 0.4953, 0.506, 0.6169], ["Ga", 0.6625, 0.8394, 0.6144], ["Ga", 0.4905, 0.9992, 0.6138], ["Ga", 0.6686, 0.3332, 0.6185], ["Ga", 0.8238, 0.6665, 0.6159], ["Ga", 0.833, 0.1672, 0.6157], ["N", 0.1635, 0.665, 0.601], ["N", 0.3242, 0.0005, 0.6011], ["N", 0.1621, 0.1657, 0.6019], ["N", 0.3323, 0.5021, 0.6007], ["N", 0.4943, 0.8349, 0.6005], ["N", 0.4973, 0.3339, 0.6054], ["N", 0.6597, 0.6692, 0.6016], ["N", 0.8321, 0.0028, 0.6012], ["N", 0.6642, 0.167, 0.6024], ["N", 0.8276, 0.5001, 0.6021], ["N", 0.9922, 0.8299, 0.6012], ["N", 0.9972, 0.3362, 0.602], ["Ga", 0.1663, 0.6661, 0.5585], ["Ga", 0.3318, 0.0003, 0.5584], ["Ga", 0.166, 0.1659, 0.559], ["Ga", 0.3338, 0.5006, 0.5584], ["Ga", 0.4992, 0.8332, 0.5583], ["Ga", 0.4999, 0.3334, 0.5602], ["Ga", 0.6658, 0.6669, 0.5588], ["Ga", 0.8338, 0.0007, 0.5587], ["Ga", 0.6668, 0.1673, 0.5591], ["Ga", 0.8324, 0.5, 0.5592], ["Ga", 0.9986, 0.833, 0.5588], ["Ga", 0.9995, 0.3339, 0.5589], ["N", 0.0, 0.5, 0.5446], ["N", 0.1667, 0.8333, 0.5446], ["N", 0.0, 0.0, 0.5446], ["N", 0.1667, 0.3333, 0.5446], ["N", 0.3333, 0.6667, 0.5446], ["N", 0.3333, 0.1667, 0.5446], ["N", 0.5, 0.5, 0.5446], ["N", 0.6667, 0.8333, 0.5446], ["N", 0.5, 0.0, 0.5446], ["N", 0.6667, 0.3333, 0.5446], ["N", 0.8333, 0.6667, 0.5446], ["N", 0.8333, 0.1667, 0.5446], ["Ga", 0.0, 0.5, 0.5016], ["Ga", 0.1667, 0.8333, 0.5016], ["Ga", 0.0, 0.0, 0.5016], ["Ga", 0.1667, 0.3333, 0.5016], ["Ga", 0.3333, 0.6667, 0.5016], ["Ga", 0.3333, 0.1667, 0.5016], ["Ga", 0.5, 0.5, 0.5016], ["Ga", 0.6667, 0.8333, 0.5016], ["Ga", 0.5, 0.0, 0.5016], ["Ga", 0.6667, 0.3333, 0.5016], ["Ga", 0.8333, 0.6667, 0.5016], ["Ga", 0.8333, 0.1667, 0.5016], ["N", 0.1667, 0.6667, 0.4876], ["N", 0.3333, 1.0, 0.4876], ["N", 0.1667, 0.1667, 0.4876], ["N", 0.3333, 0.5, 0.4876], ["N", 0.5, 0.8333, 0.4876], ["N", 0.5, 0.3333, 0.4876], ["N", 0.6667, 0.6667, 0.4876], ["N", 0.8333, 1.0, 0.4876], ["N", 0.6667, 0.1667, 0.4876], ["N", 0.8333, 0.5, 0.4876], ["N", 0.0, 0.8333, 0.4876], ["N", 1.0, 0.3333, 0.4876], ["Ga", 0.1667, 0.6667, 0.4447], ["Ga", 0.3333, 1.0, 0.4447], ["Ga", 0.1667, 0.1667, 0.4447], ["Ga", 0.3333, 0.5, 0.4447], ["Ga", 0.5, 0.8333, 0.4447], ["Ga", 0.5, 0.3333, 0.4447], ["Ga", 0.6667, 0.6667, 0.4447], ["Ga", 0.8333, 1.0, 0.4447], ["Ga", 0.6667, 0.1667, 0.4447], ["Ga", 0.8333, 0.5, 0.4447], ["Ga", 0.0, 0.8333, 0.4447], ["Ga", 1.0, 0.3333, 0.4447], ["N", 0.0, 0.5, 0.4306], ["N", 0.1667, 0.8333, 0.4306], ["N", 0.0, 0.0, 0.4306], ["N", 0.1667, 0.3333, 0.4306], ["N", 0.3333, 0.6667, 0.4306], ["N", 0.3333, 0.1667, 0.4306], ["N", 0.5, 0.5, 0.4306], ["N", 0.6667, 0.8333, 0.4306], ["N", 0.5, 0.0, 0.4306], ["N", 0.6667, 0.3333, 0.4306], ["N", 0.8333, 0.6667, 0.4306], ["N", 0.8333, 0.1667, 0.4306], ["Ga", 0.0, 0.5, 0.3877], ["Ga", 0.1667, 0.8333, 0.3877], ["Ga", 0.0, 0.0, 0.3877], ["Ga", 0.1667, 0.3333, 0.3877], ["Ga", 0.3333, 0.6667, 0.3877], ["Ga", 0.3333, 0.1667, 0.3877], ["Ga", 0.5, 0.5, 0.3877], ["Ga", 0.6667, 0.8333, 0.3877], ["Ga", 0.5, 0.0, 0.3877], ["Ga", 0.6667, 0.3333, 0.3877], ["Ga", 0.8333, 0.6667, 0.3877], ["Ga", 0.8333, 0.1667, 0.3877], ["N", 0.1667, 0.6667, 0.3736], ["N", 0.3333, 1.0, 0.3736], ["N", 0.1667, 0.1667, 0.3736], ["N", 0.3333, 0.5, 0.3736], ["N", 0.5, 0.8333, 0.3736], ["N", 0.5, 0.3333, 0.3736], ["N", 0.6667, 0.6667, 0.3736], ["N", 0.8333, 1.0, 0.3736], ["N", 0.6667, 0.1667, 0.3736], ["N", 0.8333, 0.5, 0.3736], ["N", 0.0, 0.8333, 0.3736], ["N", 1.0, 0.3333, 0.3736], ["H", 0.3333, 1.0, 0.3513], ["H", 0.1667, 0.1667, 0.3513], ["H", 0.3333, 0.5, 0.3513], ["H", 0.5, 0.8333, 0.3513], ["H", 0.6667, 0.6667, 0.3513], ["H", 0.6667, 0.1667, 0.3513], ["H", 0.8333, 0.5, 0.3513], ["H", 0.0, 0.8333, 0.3513], ["H", 1.0, 0.3333, 0.3513], ["Ga", 0.0014, 0.4979, 0.9983], ["Ga", 0.1699, 0.8322, 0.9984], ["Ga", 0.0127, 0.0059, 0.9975], ["Ga", 0.1737, 0.3339, 0.9993], ["Ga", 0.3338, 0.6652, 0.0], ["Ga", 0.3425, 0.1646, 0.9993], ["Ga", 0.5007, 0.5022, 0.0008], ["Ga", 0.68, 0.8388, 0.9996], ["Ga", 0.5099, 0.9959, 0.9991], ["Ga", 0.6712, 0.3338, 0.9998], ["Ga", 0.8341, 0.666, 0.9988], ["Ga", 0.8385, 0.1668, 0.0086], ["N", 0.1663, 0.6648, 0.0136], ["N", 0.3404, 0.9964, 0.0133], ["N", 0.1765, 0.1685, 0.0137], ["N", 0.3344, 0.4999, 0.015], ["N", 0.5076, 0.8304, 0.0139], ["N", 0.5047, 0.3347, 0.0137], ["N", 0.6711, 0.6686, 0.0142], ["N", 0.8448, 0.003, 0.0144], ["N", 0.6704, 0.1664, 0.0147], ["N", 0.8376, 0.5004, 0.0138], ["N", 0.0036, 0.835, 0.0125], ["N", 0.0058, 0.3348, 0.0141], ["Ga", 0.1666, 0.6668, 0.0563], ["Ga", 0.3337, 0.9991, 0.0562], ["Ga", 0.1681, 0.1668, 0.0563], ["Ga", 0.3336, 0.5003, 0.057], ["Ga", 0.5007, 0.8325, 0.0565], ["Ga", 0.5, 0.3335, 0.0566], ["Ga", 0.6674, 0.6667, 0.0567], ["Ga", 0.8348, 0.9978, 0.0577], ["Ga", 0.6647, 0.1666, 0.0578], ["Ga", 0.8342, 0.5007, 0.0564], ["Ga", 0.0005, 0.8334, 0.0558], ["Ga", 0.0034, 0.3365, 0.0576], ["N", 0.0, 0.5, 0.071], ["N", 0.1667, 0.8333, 0.071], ["N", 0.0, 0.0, 0.071], ["N", 0.1667, 0.3333, 0.071], ["N", 0.3333, 0.6667, 0.071], ["N", 0.3333, 0.1667, 0.071], ["N", 0.5, 0.5, 0.071], ["N", 0.6667, 0.8333, 0.071], ["N", 0.5, 0.0, 0.071], ["N", 0.6667, 0.3333, 0.071], ["N", 0.8333, 0.6667, 0.071], ["N", 0.8333, 0.1667, 0.071], ["Ga", 0.0, 0.5, 0.114], ["Ga", 0.1667, 0.8333, 0.114], ["Ga", 0.0, 0.0, 0.114], ["Ga", 0.1667, 0.3333, 0.114], ["Ga", 0.3333, 0.6667, 0.114], ["Ga", 0.3333, 0.1667, 0.114], ["Ga", 0.5, 0.5, 0.114], ["Ga", 0.6667, 0.8333, 0.114], ["Ga", 0.5, 0.0, 0.114], ["Ga", 0.6667, 0.3333, 0.114], ["Ga", 0.8333, 0.6667, 0.114], ["Ga", 0.8333, 0.1667, 0.114], ["N", 0.1667, 0.6667, 0.128], ["N", 0.3333, 1.0, 0.128], ["N", 0.1667, 0.1667, 0.128], ["N", 0.3333, 0.5, 0.128], ["N", 0.5, 0.8333, 0.128], ["N", 0.5, 0.3333, 0.128], ["N", 0.6667, 0.6667, 0.128], ["N", 0.8333, 1.0, 0.128], ["N", 0.6667, 0.1667, 0.128], ["N", 0.8333, 0.5, 0.128], ["N", 0.0, 0.8333, 0.128], ["N", 1.0, 0.3333, 0.128], ["Ga", 0.1667, 0.6667, 0.171], ["Ga", 0.3333, 1.0, 0.171], ["Ga", 0.1667, 0.1667, 0.171], ["Ga", 0.3333, 0.5, 0.171], ["Ga", 0.5, 0.8333, 0.171], ["Ga", 0.5, 0.3333, 0.171], ["Ga", 0.6667, 0.6667, 0.171], ["Ga", 0.8333, 1.0, 0.171], ["Ga", 0.6667, 0.1667, 0.171], ["Ga", 0.8333, 0.5, 0.171], ["Ga", 0.0, 0.8333, 0.171], ["Ga", 1.0, 0.3333, 0.171], ["N", 0.0, 0.5, 0.185], ["N", 0.1667, 0.8333, 0.185], ["N", 0.0, 0.0, 0.185], ["N", 0.1667, 0.3333, 0.185], ["N", 0.3333, 0.6667, 0.185], ["N", 0.3333, 0.1667, 0.185], ["N", 0.5, 0.5, 0.185], ["N", 0.6667, 0.8333, 0.185], ["N", 0.5, 0.0, 0.185], ["N", 0.6667, 0.3333, 0.185], ["N", 0.8333, 0.6667, 0.185], ["N", 0.8333, 0.1667, 0.185], ["Ga", 0.0, 0.5, 0.2279], ["Ga", 0.1667, 0.8333, 0.2279], ["Ga", 0.0, 0.0, 0.2279], ["Ga", 0.1667, 0.3333, 0.2279], ["Ga", 0.3333, 0.6667, 0.2279], ["Ga", 0.3333, 0.1667, 0.2279], ["Ga", 0.5, 0.5, 0.2279], ["Ga", 0.6667, 0.8333, 0.2279], ["Ga", 0.5, 0.0, 0.2279], ["Ga", 0.6667, 0.3333, 0.2279], ["Ga", 0.8333, 0.6667, 0.2279], ["Ga", 0.8333, 0.1667, 0.2279], ["N", 0.1667, 0.6667, 0.242], ["N", 0.3333, 1.0, 0.242], ["N", 0.1667, 0.1667, 0.242], ["N", 0.3333, 0.5, 0.242], ["N", 0.5, 0.8333, 0.242], ["N", 0.5, 0.3333, 0.242], ["N", 0.6667, 0.6667, 0.242], ["N", 0.8333, 1.0, 0.242], ["N", 0.6667, 0.1667, 0.242], ["N", 0.8333, 0.5, 0.242], ["N", 0.0, 0.8333, 0.242], ["N", 1.0, 0.3333, 0.242], ["H", 0.3333, 1.0, 0.2644], ["H", 0.1667, 0.1667, 0.2644], ["H", 0.3333, 0.5, 0.2644], ["H", 0.5, 0.8333, 0.2644], ["H", 0.6667, 0.6667, 0.2644], ["H", 0.6667, 0.1667, 0.2644], ["H", 0.8333, 0.5, 0.2644], ["H", 0.0, 0.8333, 0.2644], ["H", 1.0, 0.3333, 0.2644], ["O", 0.8341, 0.1777, 0.6573], ["Zr", 0.7076, 0.0479, 0.8615], ["O", 0.8328, 0.7964, 0.8305], ["O", 0.7939, 0.018, 0.8206], ["O", 0.9814, 0.3381, 0.903], ["O", 0.5439, 0.8547, 0.8467], ["Y", 0.8183, 0.2695, 0.805], ["O", 0.7974, 0.6624, 0.6561], ["O", 0.7292, 0.1928, 0.7137], ["O", 0.4579, 0.7556, 0.783], ["O", 0.9376, 0.7772, 0.902], ["O", 0.3299, 0.6598, 0.9602], ["Y", 0.6319, 0.4673, 0.9339], ["O", 0.33, 0.6533, 0.655], ["O", 0.2528, 0.4661, 0.7592], ["Y", 0.7696, 0.5413, 0.7482], ["Y", 0.1266, 0.233, 0.7603], ["O", 0.0533, 0.3585, 0.7018], ["Y", 0.9492, 0.4698, 0.8667], ["Y", 0.5494, 0.1703, 0.7479], ["O", 0.4641, 0.9961, 0.6535], ["O", 0.6446, 0.0754, 0.7733], ["O", 0.4029, 0.2424, 0.8362], ["Y", 0.37, 0.9821, 0.9367], ["O", 0.6075, 0.1298, 0.8341], ["Y", 0.6622, 0.7197, 0.6842], ["O", 0.5633, 0.3803, 0.7249], ["Zr", 0.076, 0.4921, 0.7394], ["Y", 0.2914, 0.9634, 0.6819], ["O", 0.8053, 0.4623, 0.9057], ["O", 0.6456, 0.1355, 0.8958], ["O", 0.7128, 0.4229, 0.8469], ["O", 0.8803, 0.2473, 0.8503], ["Y", 0.9934, 0.6567, 0.9331], ["O", 0.4411, 0.9782, 0.717], ["Y", 0.6335, 0.7567, 0.809], ["O", 0.8231, 0.6526, 0.9586], ["O", 0.7185, 0.8616, 0.9595], ["Y", 0.5728, 0.4113, 0.8103], ["O", 0.4626, 0.606, 0.7137], ["O", 0.958, 0.287, 0.7637], ["O", 0.1048, 0.8826, 0.7111], ["Y", 0.4956, 0.3411, 0.6784], ["O", 0.5693, 0.5733, 0.8374], ["Y", 0.8832, 0.9134, 0.9252], ["O", 0.2309, 0.628, 0.7119], ["Y", 0.0435, 0.2165, 0.8737], ["O", 0.9866, 0.0746, 0.7256], ["Zr", 0.9459, 0.9761, 0.8085], ["Zr", 0.868, 0.3415, 0.6832], ["Y", 0.5429, 0.2293, 0.8708], ["O", 0.1247, 0.6334, 0.8979], ["O", 0.1834, 0.3474, 0.654], ["O", 0.1445, 0.809, 0.6539], ["Y", 0.424, 0.777, 0.7356], ["O", 0.6753, 0.3239, 0.96], ["O", 0.9751, 0.5069, 0.6565], ["Y", 0.7971, 0.278, 0.9291], ["O", 0.3574, 0.2966, 0.7759], ["O", 0.4661, 0.3265, 0.9019], ["Y", 0.0962, 0.1656, 0.6828], ["O", 0.2278, 0.3553, 0.8992], ["O", 0.2659, 0.7739, 0.8237], ["O", 0.8358, 0.0253, 0.89], ["O", 0.9926, 0.992, 0.6562], ["O", 0.1045, 0.1849, 0.8132], ["Y", 0.0519, 0.7122, 0.8075], ["Y", 0.5252, 0.7067, 0.9395], ["O", 0.3137, 0.1569, 0.6601], ["Zr", 0.9721, 0.8822, 0.741], ["O", 0.9919, 0.4766, 0.9576], ["O", 0.6315, 0.6333, 0.9035], ["O", 0.675, 0.3265, 0.6605], ["O", 0.5369, 0.9927, 0.9595], ["O", 0.6564, 0.8617, 0.6541], ["Y", 0.3208, 0.7409, 0.8699], ["O", 0.3869, 0.0587, 0.7834], ["Y", 0.2298, 0.2099, 0.9322], ["O", 0.9312, 0.726, 0.7703], ["Y", 0.178, 0.4931, 0.9281], ["O", 0.0352, 0.0332, 0.9577], ["O", 0.1207, 0.9484, 0.8263], ["Y", 0.6285, 0.0145, 0.6798], ["O", 0.5985, 0.5662, 0.7731], ["Zr", 0.4334, 0.4544, 0.7444], ["O", 0.2945, 0.3203, 0.711], ["O", 0.3552, 0.15, 0.9589], ["Y", 0.4748, 0.9458, 0.8073], ["Y", 0.7887, 0.0602, 0.7438], ["O", 0.0038, 0.4873, 0.816], ["O", 0.9131, 0.5034, 0.7174], ["Y", 0.1184, 0.8971, 0.8736], ["Y", 0.422, 0.4961, 0.8769], ["O", 0.6415, 0.8851, 0.7154], ["O", 0.1731, 0.3356, 0.9595], ["O", 0.6994, 0.3592, 0.7787], ["O", 0.2743, 0.5347, 0.8483], ["Zr", 0.2816, 0.5095, 0.6834], ["O", 0.1012, 0.0659, 0.8955], ["O", 0.1047, 0.0247, 0.7721], ["O", 0.499, 0.5164, 0.9606], ["O", 0.1736, 0.8282, 0.9575], ["Y", 0.7741, 0.6387, 0.8665], ["Y", 0.9685, 0.6877, 0.6824], ["O", 0.8165, 0.716, 0.716], ["O", 0.8218, 0.9071, 0.7715], ["O", 0.3882, 0.6471, 0.9024], ["O", 0.9855, 0.6798, 0.8527], ["Zr", 0.2699, 0.1222, 0.8049], ["Y", 0.2379, 0.5694, 0.8042], ["O", 0.3289, 0.9489, 0.888], ["O", 0.4901, 0.5152, 0.6591], ["O", 0.1443, 0.6433, 0.7682]]}, "definitions": "The barrier for holes is the channel's valence edge less the insulator's, and that for electrons is the insulator's conduction edge less the channel's. By our own rule, the glass's valence edge passes over one filled level for every 20 anions, which in oxides usually puts it 0.2 to 0.7 eV under the highest, and with nitrogen can put it further. Its conduction edge passes over up to as many empty levels that are spread over fewer than ten atoms.", "run_times": ["r²SCAN and HSE06 on the channel's crystal (4 atoms): 11 s on 16 vCPUs (Intel Xeon).", "melt, quench and vibrations of the glass with PET-MAD, 6 runs (104 atoms): 812 to 2,100 s each on 4 vCPUs (AMD EPYC, Intel Xeon).", "r²SCAN relaxation of the glass in the DFT code, 6 runs (104 atoms): 89 to 534 s each on 16 vCPUs (AMD EPYC).", "levels of the glass in the DFT code, once with HSE06 and twice with dielectric-dependent PBE0, 6 runs (104 atoms): 220 to 393 s each on 16 vCPUs (AMD EPYC).", "melt and quench of the insulator on the channel with PET-MAD, 10 runs (281 atoms): 945 to 1,858 s each on 16 vCPUs (AMD EPYC, Intel Xeon).", "r²SCAN relaxation of the stack in the DFT code, 10 runs (371 atoms): 319 to 731 s each on 16 vCPUs (AMD EPYC, Intel Xeon)."]}